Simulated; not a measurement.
{"molecule": "TaF4(NHMe)", "what": "The cross section and rate for the ionisation of tetrafluoro(methylamido)tantalum by electrons, with its polarisability, in the gas", "formula": "CH4F4NTa", "ligands": {"NHMe": "methylamido"}, "about": "Each species is calculated as one molecule in vacuum, in its lowest form found. Molecules are chosen to fill series, and some have never been made.", "series": ["The ions of TaF4X, in the gas"], "method": {"structure": "The lowest form found of the neutral, a singlet, from starts that the learned potential OrbMol-v2 proposed. It was relaxed in ωB97X-D3(BJ), in PySCF.", "cross_section": "The binary-encounter-Bethe (BEB) model of Kim and Rudd (Phys. Rev. A 50, 3954), a formula with no fitted constant, on the binding and kinetic energies of Hartree–Fock orbitals from PySCF 2.15.1. Those are in def2-TZVP. The level with the largest share (100%) of the orbital that ωB97X-D3(BJ)'s ion lacks is moved to ωB97M-V's vertical ionisation energy, as is any that lies above that, and the others keep Hartree–Fock's energies, which are often too deep. The rates depend strongly on those levels, so they're rougher than the peak. It's the total over all the ions that a collision gives, but leaves out excitation followed by autoionisation. Orbitals of like energies are listed together. Atoms beyond Ne have that basis uncontracted, and SBKJC core potentials, after Huo and Kim (Chem. Phys. Lett. 319, 576). Ionisation from those cores is left out.", "on_G₀W₀'s_levels": "The same sum, on ωB97X-D3(BJ)'s orbitals in that basis, with their binding energies from PySCF's G₀W₀ (density-fitted, by analytic continuation), and with no level moved. Each estimates a band of the photoelectron spectrum, without spin–orbit coupling, though beyond about 20 eV a real band often breaks up into satellites. Levels that DFT puts deeper than 40 eV only keep DFT's energies, and are marked so. A level's make-up is Löwdin's, in the free atoms' orbitals.", "dipole_and_polarisability": "ωB97M-V without its VV10 term, in PySCF, with all electrons in x2c-TZVPPall and diffuse functions. The polarisability is the electronic part alone, from the dipole in small static fields."}, "checks_against_measurements": ["On 1 measured peak cross section of a transition metal's compound, BEB on Hartree–Fock's levels is off by 0.30 Å² (2.0%), but that is too few to judge. BEB on G₀W₀'s levels is off by 9.7%.", "The rates, and the cross sections away from the peak, aren't checked.", "On 23 measured first photoelectron bands of transition metals' compounds (mostly closed shells), G₀W₀ is off by a mean of 0.25 eV (2.6%) and at most 0.7 eV, which passes the limit of 5% that was set beforehand. Their deeper levels aren't checked.", "On 16 measured polarisabilities (of hydrides, halides, three metallocenes and OsO4), ωB97M-V is off by a mean of 0.31 Å³ (3.6%), which passes the limit of 6% that was set beforehand, as do its trends. It had no case like this one, so this counts as unchecked."], "vertical_ionisation_energy_eV": {"ωB97M-V": 10.4, "PBE0-D3(BJ)": 10.26, "r²SCAN-D4": 10.1, "B2GP-PLYP-D3(BJ)": 10.44, "CCSD(T)": 10.54}, "Hartree–Fock_orbitals_[binding_eV,kinetic_eV,electrons]": [[11.7, 41.6, 2, "moved to the ionisation energy"], [14.6, 37.8, 2], [16.4, 53.0, 2], [16.8, 31.7, 2], [17.2, 83.7, 6], [17.5, 81.9, 2], [17.8, 73.2, 2], [17.9, 81.7, 2], [18.4, 72.4, 4], [19.2, 75.2, 4], [19.4, 56.5, 2], [19.5, 73.1, 2], [20.1, 77.8, 2], [25.3, 39.2, 2], [32.5, 49.2, 2], [41.9, 107.1, 4], [42.9, 104.5, 4], [53.8, 47.6, 6], [92.5, 36.2, 2], [306.9, 435.9, 2], [424.3, 601.9, 2], [715.5, 1013.4, 8]], "BEB_cross_section_Å²": {"12 eV": 0.166, "15 eV": 0.489, "20 eV": 1.75, "30 eV": 5.38, "50 eV": 9.2, "70 eV": 10.8, "100 eV": 11.4, "200 eV": 10.2, "500 eV": 6.64, "1000 eV": 4.2}, "its_peak": {"eV": 106, "Å²": 11.4}, "BEB_rate_coefficient_for_Maxwellian_electrons_m³_per_s": {"kT = 2 eV": {"value": 9e-17, "with_the_methods'_highest_and_lowest_ionisation_energies": [8.3e-17, 1.1e-16]}, "kT = 3 eV": {"value": 8.7e-16, "with_the_methods'_highest_and_lowest_ionisation_energies": [8.3e-16, 9.6e-16]}, "kT = 5 eV": {"value": 7.4e-15, "with_the_methods'_highest_and_lowest_ionisation_energies": [7.2e-15, 7.7e-15]}, "kT = 10 eV": {"value": 5.2e-14, "with_the_methods'_highest_and_lowest_ionisation_energies": [5.1e-14, 5.3e-14]}}, "on_G₀W₀'s_levels": {"G₀W₀_levels_[binding_eV,kinetic_eV,electrons,make-up]": [[10.7, 44.6, 2, "67% N 2p"], [13.6, 42.3, 2, "27% N 2p, 27% C 2p"], [14.6, 76.8, 2, "76% F 2p"], [14.7, 89.3, 4, "98% F 2p"], [15.0, 85.2, 4, "94% F 2p"], [15.4, 79.9, 2, "92% F 2p"], [15.8, 38.3, 2, "44% C 2p, 23% H 1s"], [15.8, 68.8, 4, "70% F 2p"], [16.2, 58.9, 2, "47% F 2p"], [16.7, 74.2, 6, "79% F 2p"], [17.4, 76.4, 2, "77% F 2p"], [17.6, 42.2, 2, "34% N 2p"], [22.6, 40.4, 2, "33% H 1s, 32% C 2s"], [28.0, 49.9, 2, "50% N 2s"], [36.0, 109.4, 4, "93% F 2s"], [36.7, 105.5, 4, "86% F 2s"], [48.2, 46.7, 6, "95% Ta 5p", "DFT's"], [82.5, 36.6, 2, "98% Ta 5s", "DFT's"], [280.8, 435.5, 2, "99% C 1s", "DFT's"], [393.0, 601.4, 2, "100% N 1s", "DFT's"], [673.8, 1012.9, 8, "100% F 1s", "DFT's"]], "BEB_cross_section_Å²": {"12 eV": 0.123, "15 eV": 0.506, "20 eV": 2.84, "30 eV": 7.11, "50 eV": 11.4, "70 eV": 13.1, "100 eV": 13.6, "200 eV": 12.0, "500 eV": 7.69, "1000 eV": 4.83}, "its_peak": {"eV": 100, "Å²": 13.6}, "BEB_rate_coefficient_for_Maxwellian_electrons_m³_per_s": {"kT = 2 eV": 1e-16, "kT = 3 eV": 1.1e-15, "kT = 5 eV": 1e-14, "kT = 10 eV": 6.8e-14}, "agreement": "Its first level, at 10.67 eV, is 3% above ωB97M-V's vertical ionisation energy. Its peak is 19% above that on Hartree–Fock's levels, and its rate at kT = 3 eV is 31% above theirs."}, "in_ωB97M-V": {"dipole_moment_D": 3.02, "mean_polarisability_Å³": 9.21}, "atoms_in_ωB97X-D3(BJ)_Å": "Ta 0.000 0.000 0.000; F -0.106 -0.043 -1.883; F -0.011 0.075 1.888; F 1.338 1.309 -0.076; F 0.326 -1.845 0.044; C -2.811 0.876 -1.012; N -1.847 0.599 0.050; H -2.355 0.679 -1.980; H -3.694 0.239 -0.908; H -3.128 1.922 -0.984; H -2.225 0.761 0.975", "run_times": ["ωB97X-D3(BJ) relaxations of a neutral species, with its vibrations, and its single points in four functionals and with spin–orbit coupling, and its ions at that structure, its Hartree–Fock orbitals and its dipole in small fields, in PySCF (11 atoms): 800 s on 8 vCPUs (AMD EPYC).", "ωB97X-D3(BJ) single points of a neutral and its cation, with the neutral's Hartree–Fock orbitals and G0W0 levels, in PySCF (11 atoms): 70 s on 8 vCPUs (Intel Xeon)."]}